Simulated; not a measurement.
{"step": "CH2C* → CH2* + C*", "face": "η₂-CuAl(001)", "about": "Part of a network of reactions for the thermal atomic layer deposition of CuAl on itself. The slab was cut from the crystal at rev-vdW-DF2's lattice (a = 12.064, b = 4.085, c = 6.914 Å), and is 11.3 Å thick, with its lowest 70% of atoms held and Al and Cu outermost. That cell is monoclinic, with β = 124.9°. In rev-vdW-DF2 it had the lowest surface energy of 43 endings of 6 low-index faces that aren't polar, each in its smallest cell, at chemical potentials midway between those of the film's equilibria with its two neighbouring solids. In rev-vdW-DF2's tests of this slab with Cl, CO and an adatom, a finer k-mesh than the energies' moved an energy of adsorption by up to 0.02 eV (1.6%), a wider cell (where the site was the same) by 0.01 eV (1.1%), and more held layers by 0.05 eV (3.6%), where the percentages are of those energies' mean size. The film is taken to be this form of the crystal, though it may grow in another, or be amorphous.", "method": "Plane-wave PAW DFT in our DFT code. rev-vdW-DF2 made the structures and vibrations, from starts that learned potentials proposed, and r²SCAN+rVV10, optB88-vdW and RPBE are single points on those structures. optB88-vdW is close kin to rev-vdW-DF2, so their agreement shows little, and RPBE has no dispersion, so it binds large fragments too weakly. A star marks what is adsorbed. Each fragment is alone in its cell on a clean face, where a film that grows is crowded and rough. Energies are electronic, with no zero-point energy unless they say so. The slab is Al60Cu55, with its lowest 80 atoms held, in a cell of 1.23 nm² by 27.5 Å, with a dipole correction. Its k-mesh is 2×2 shifted for structures and 3×3 shifted for energies, which are extrapolated from a Gaussian smearing of 0.2 eV. Each energy had a search for lower electronic states. rev-vdW-DF2's also tested for a magnet, and the other methods have spin only where it found one. Wavenumbers are with the slab held still, so by the reduced mass the stretch of a bond to one of its atoms is too low, by up to about half where that atom is much the lighter. Reactants and products are each at their lowest found, and apart, from runs that aren't among those timed here. Atoms count as bonded within 1.22 times the sum of their covalent radii plus 0.1 Å, and hollows of different stacking aren't told apart.", "search": "The learned potential PET-MAD began 18 scans and 40 guesses with the bonds half made, and refined the lowest, which it also tried at 24 other places. Another learned potential climbed from 32 copies of the lowest tops. DFT tried 3 of the lowest paths, and a lower one may exist. Moves between sites and conformers are taken to be faster than the step. One calculator jumped between all these structures, which is the likely cause of any warning on its trajectory's energy.", "known_errors": ["Against 15 barriers of small molecules on Ru, Rh, Ir and NiAl, derived from measurements (three are those of functionals that match molecular beams, one of them RPBE), the mean absolute error was 0.41 eV (46% of the mean size) in rev-vdW-DF2, 0.50 (55%) in r²SCAN+rVV10, 0.35 (39%) in optB88-vdW and 0.16 (18%) in RPBE. On average rev-vdW-DF2 put the 7 from the gas 0.56 eV (77%) too low, the 5 splittings on the surface 0.29 eV (31%) too low and the 3 recombinations 0.28 eV (22%) too high. In rev-vdW-DF2, 29 differences between them of over 0.2 eV (0.87 on average) were 58% off, and 86% had the right sign. So rev-vdW-DF2 missed our pass mark (0.2 eV and 25%, with differences under 50% off and 85% right in sign). RPBE met it. Trends between faces are barely tested. No measured case had a halogen, a precursor or a large ligand, or was on Mo or a silicide.", "A random 162 steps were searched again on PET-MAD alone, about three times as hard and from another seed. In rev-vdW-DF2 its top was over 0.1 eV lower (about 14% of a typical barrier) in 24, and that much higher in 11. Only 10 of the lower ones were converged saddles that lead to the products, and those were at most 0.5 eV lower.", "As a test of the program alone, VASP made r²SCAN+rVV10 single points on the same structures for 1099 steps of smaller fragments without spin. Its barriers differed from our DFT code's by a mean 0.004 eV (0.6% of their mean size), and by at most 0.03."], "outcome": "The top is a saddle that was converged on DFT's forces, with a negative curvature along its mode. DFT relaxations from its two sides gave the structures before and after it. Those could stop at 0.05 eV/Å, so either may be a shelf and no true minimum.", "top_above_the_reactants_eV": {"rev-vdW-DF2": 1.95, "r²SCAN+rVV10": 2.01, "optB88-vdW": 1.99, "RPBE": 2.12, "range": "0.17 eV, 8% of their mean size (0.06 eV without RPBE)"}, "reaction_energy_eV": {"rev-vdW-DF2": 0.24, "r²SCAN+rVV10": 0.31, "optB88-vdW": 0.19, "RPBE": 0.38, "range": "0.19 eV, 68% of their mean size (0.12 eV without RPBE)", "signs": "agree"}, "rates": {"about": "By transition-state theory, at kT/h over the highest in free energy of the top and the two sides, with no tunnelling, diffusion or count of equivalent paths. Where two fragments meet, a constant is per site, and is to be multiplied by both coverages. The adsorbate's atoms vibrate harmonically on a rigid slab, with imaginary modes and those under 50 cm⁻¹ raised to that, which understates the entropy of what is loosely bound.", "°C": [200, 300, 400], "forward": {"rev-vdW-DF2_zero_point_change_to_the_top_eV": -0.1, "rev-vdW-DF2_prefactor_over_the_top_at_300_°C_per_s": "2.4e+12", "log10_rate_constant_per_s": {"rev-vdW-DF2": [-7.4, -3.9, -1.4], "r²SCAN+rVV10": [-8.1, -4.5, -1.9], "optB88-vdW": [-7.8, -4.2, -1.7], "RPBE": [-9.2, -5.4, -2.7], "range": [1.8, 1.5, 1.3], "range_without_RPBE": [0.7, 0.6, 0.5]}}, "backward": {"rev-vdW-DF2_zero_point_change_to_the_top_eV": -0.04, "rev-vdW-DF2_prefactor_over_the_top_at_300_°C_per_s": "9.2e+12", "log10_rate_constant_per_s": {"rev-vdW-DF2": [-4.9, -1.7, 0.5], "r²SCAN+rVV10": [-4.8, -1.7, 0.5], "optB88-vdW": [-5.8, -2.5, -0.2], "RPBE": [-5.3, -2.0, 0.2], "range": [1.0, 0.8, 0.7], "range_without_RPBE": [1.0, 0.8, 0.7]}}}, "in_rev-vdW-DF2": {"apart": {"CH2C*": "C to 2 Al", "CH2*": "C to 2 Al", "C*": "C to 3 Al and 2 Cu"}, "along_the_path": {"before": {"eV_against_the_top_on_the_structures_mesh": -1.78, "parting_C1–C2_Å": 1.49, "bonded": "C to 2 Al; C to 1 Al"}, "top": {"eV_against_the_top_on_the_structures_mesh": 0.0, "parting_C1–C2_Å": 2.24, "bonded": "C to 3 Al and 2 Cu; C to 2 Al"}, "after": {"eV_against_the_top_on_the_structures_mesh": -0.7, "parting_C1–C2_Å": 2.79, "bonded": "C to 3 Al and 2 Cu; C to 2 Al"}}, "at_the_top": {"bonds_to_the_slab_Å": {"C1–Cu(s)": [1.97, 2.03], "C1–Al(s)": [1.99, 2.1, 2.2], "C2–Al(s)": [1.99, 2.29]}, "own_bonds_Å": {"C2–H3": 1.1, "C2–H4": 1.1}, "bader_charge_e": -2.75, "bader_charges_e": {"C1": -1.81, "C2": -0.99, "H3": 0.03, "H4": 0.02}, "work_function_eV": {"clean": 4.09, "with_it": 4.2}, "d_band_centre_of_the_bonded_atoms_when_clean_eV": -3.68, "largest_move_of_a_slab_atom_Å": 0.7, "wavenumbers_cm-1": "422i 188 291 444 462 488 583 621 765 1279 2898 3054", "structure_Å": "C1 0.00 0.00 0.51; C2 -1.78 -0.02 1.87; H3 -1.15 0.12 2.76; H4 -2.68 -0.62 2.09; Cu(s) -0.34 -0.11 -1.49; Al(s) -1.75 1.34 0.41; Al(s) 1.85 -0.62 0.12; Cu(s) 0.78 1.74 0.00; Al(s) -1.26 -1.68 0.38"}}, "run_times": ["a search for a fragment's poses with the learned potential PET-MAD (119 atoms): 259 s on 16 vCPUs (AMD EPYC).", "a search for a step's saddles with the learned potential PET-MAD (119 atoms): 1,435 s on 16 vCPUs (AMD EPYC).", "rev-vdW-DF2 search for a saddle and its ends in our DFT code, with the learned potential PET-MAD choosing the steps, 2 runs (119 atoms): 758 to 1,075 s each on 16 vCPUs (AMD EPYC, Intel Xeon).", "rev-vdW-DF2 relaxation of a slab in our DFT code (115 atoms): 109 s on 16 vCPUs (Intel Xeon).", "rev-vdW-DF2 single point on a slab in our DFT code, with a search for lower electronic states, 3 runs (115 to 119 atoms): 61 to 696 s each on 16 vCPUs (AMD EPYC, Intel Xeon).", "r²SCAN+rVV10 single point on a slab in our DFT code, with a search for lower electronic states, 2 runs (115 to 119 atoms): 171 to 290 s each on 16 vCPUs (AMD EPYC).", "optB88-vdW single point on a slab in our DFT code, with a search for lower electronic states, 2 runs (115 to 119 atoms): 89 to 266 s each on 16 vCPUs (Intel Xeon).", "RPBE single point on a slab in our DFT code, with a search for lower electronic states, 2 runs (115 to 119 atoms): 43 to 102 s each on 16 vCPUs (AMD EPYC, Intel Xeon).", "searches for saddles and their ends with a learned potential, and not DFT (119 atoms): 17 s on one shared H100.", "rev-vdW-DF2 force constants of an adsorbate by finite differences in our DFT code (119 atoms): 737 s on 16 vCPUs (AMD EPYC)."]}